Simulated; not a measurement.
{"formula": "Fe2Pt6B", "space_group": "Fm-3m", "property": "plasma frequency and Fermi velocity", "method": {"name": "r²SCAN", "program": "The DFT code and BoltzTraP2 26.3.1", "known_error": "In our tests on 28 metals, its plasma frequencies missed the measured ones by 13% in the median and were mostly too high, most of all in the magnets Fe and FeSn, at 1.7 and 2.6 times the measured."}, "notes": ["BoltzTraP2 interpolated the bands from 205 irreducible k-points. The sums over the Fermi surface are at 300 K, without spin–orbit coupling, averaged over magnetic domains. The plasma frequency is Drude's, unscreened. All electrons are taken to have one mean free path λ, which isn't calculated. Correlations that make electrons heavier are left out.", "These are the figures of the magnetic order that is given, and can change much with that order.", "The remaining notes are on the crystal's structure and ground state.", "r²SCAN puts the magnetic metals Cr, Fe and Co too low in energy beside many of their compounds, so one that has been made can seem unstable, most of all where that element is among its competing phases.", "r²SCAN can give a metal moments that are too large, or that the real one lacks, and can choose the wrong order."], "caution": "The crystal's structure or ground state is in some doubt; see the notes after the results.", "structure": {"cell": {"a": 8.013}, "sites": [["Fe", "8c", 0.25, 0.25, 0.25], ["Pt", "24e", 0.2574, 0, 0], ["B", "4a", 0, 0, 0]], "relaxed_in": "r²SCAN", "starting_structure": "a calculated one from the Alexandria database"}, "values": {"plasma_frequency_eV": 2.3, "rms_fermi_velocity_1e5_m_per_s": 3.25, "resistivity_times_mean_free_path_1e-16_ohm_m2": 31.0}, "ground_state": {"method": "r²SCAN", "program": "dft", "energy_above_hull_meV_per_atom": 45, "magnetic_order": "antiferromagnetic"}, "notes_on_the_results": {"notes": ["On their own k-mesh, these sums have 0.27 states per eV and atom at the Fermi level.", "The remaining notes are on the crystal's structure and ground state.", "In its magnetic order, a distortion strains the crystal by up to 0.6%, which is averaged out in the structure that is given."]}, "run_times": {"this_property": ["r²SCAN single point with band energies, 5 runs (18 atoms, 384 k-points, spin-polarised): from 20 s (bands at 39 k-points) to 81 s (bands at 320 k-points) on 16 vCPUs (AMD EPYC), summing to 4.4 min.", "BoltzTraP2, band interpolation and Boltzmann transport, 3 runs (18 atoms, 26 bands): from 5 s (39 irreducible k-points) to 5 s (205 irreducible k-points) on 4 vCPUs (Intel Xeon), summing to 15 s.", "Together these used 71 vCPU-minutes."]}}